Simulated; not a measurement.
{"material": "amorphous SiO₂/largely crystalline HfO₂ with an oxide layer of 50% Eu and 50% Rb", "family": "dipole layers between amorphous silica and largely crystalline hafnia", "design": {"dopant": "Eu", "codopant": "Rb", "share": 50}, "added_cations_1e14_per_cm2": {"Eu": 3.63, "Rb": 3.63}, "method": "Learned potentials made this structure. NEP89 quenched the two films, and PET-MAD relaxed them, and then, with every mass set to 25 u, melted the middle of the stack at 5000 K, held it at 3200 K for 4.5 ps, cooled it to 1400 K in 9 ps and then to 100 K, and relaxed it. r²SCAN in VASP at 420 eV (PAW, Γ point, dipole correction) then relaxed it for up to 12 steps, towards 0.12 eV/Å. Atoms tagged 0 stayed where the potentials put them, and those tagged 2 moved as one body. A threshold shift is the vacuum step of a blank, which is the same stack with a layer of HfO₂, less this stack's. The learned potential is poor for open 4f shells, so it melted Y in place of Eu, and only the DFT relaxation tells the two apart. There Eu is trivalent, with its 4f electrons held in the core, so their levels are left out of the gap. Our DFT code has no PAW file of Eu, Gd or Yb with 4f in the core, so VASP calculated these cells. The undoped ones are our DFT code's.", "check_against_measurements": "This method missed its check: for six elements, differences between mean shifts were 0.32 V off, where 0.25 was allowed and predicting no change gives 0.44. That supports a large change's direction, and not its size. The other quantities are unchecked. No measured shift was compared for Eu. No measured shift was compared for Rb.", "limits": "There is no silicon channel, gate metal or fixed charge, and the layer was put at the interface by hand. The potentials have no explicit long-range electrostatics. PET-MAD's energies favour large dipoles more than r²SCAN's do, so it probably exaggerates differences between layers. The slab's free faces can set its gap. The melt's height is fixed by an assumed volume for each oxide, which the added thickness mostly repeats.", "note": "This is one small glass. Its step scatters from glass to glass by 0.6 to 1.2 V, depending on the layer, so only the mean of many is a prediction. A state's shares are of its weight inside VASP's PAW spheres, and another division would give other shares.", "zero_of_the_shifts": "The blank only adds HfO₂ to HfO₂, which should shift nothing, yet its vacuum step lies 0.26 ± 0.05 V from that of the stack with no layer, for an unknown cause. So the zero of these shifts is unsure by about that much, and those from the blank were mostly more negative than the measured ones.", "threshold_shift_of_all_cells_V": {"mean": -1.35, "standard_error": 0.097, "cells": 124, "mean_from_the_stack_with_no_layer": -1.085}, "r2SCAN": {"vacuum_step_hafnia_less_silica_eV": -0.65, "slab_gap_eV": 3.256, "highest_filled_state_shares": {"Si": 0.0, "O": 0.9, "Hf": 0.03, "Rb": 0.0, "Eu": 0.07}, "lowest_empty_state_shares": {"Si": 0.0, "O": 0.16, "Hf": 0.78, "Rb": 0.0, "Eu": 0.06}, "threshold_shift_V": -1.442, "largest_force_left_eV_per_angstrom": 0.102, "dopants": {"Eu": {"effective_coordination_number": 5.06, "oxygen_bond_angstrom": 2.309, "share_of_its_oxygens_on_Si": 0.26, "share_of_its_oxygens_on_Hf": 0.74}, "Rb": {"effective_coordination_number": 5.92, "oxygen_bond_angstrom": 2.917, "share_of_its_oxygens_on_Si": 0.62, "share_of_its_oxygens_on_Hf": 0.43}}, "Si_O_Si_bridges": 43, "oxygens_on_one_Si": 10, "O_O_bonds": 0}, "structure_from_the_learned_potentials": {"cell_angstrom": [10.5, 10.5, 30.0], "elements": "Si O Si Si Si O O O O Si O O Si O O O O O Si O O Si O O Si Si O Si O Si O O O O Si O O Si O Si O O O Si Si O Si Si Si O Si O O O Si O O O O O O O O Si O O O O O Si O O O Hf Hf Hf Hf Hf Hf O Hf O Hf O O O O O Hf Hf O O O O Hf O O O Hf O O O O O Hf O O O O Hf Hf Hf Hf O O O O O O O O Hf O Hf O O O Hf O O O O Hf O O O O Hf O Hf O O Hf O O O O Rb O Eu Eu O O O Rb O Eu Eu Rb Rb", "tags": "1111011000111011111000110010011000100100011110010011110001100100001101111212212111112121222112222111121212112122121122111121122111221122222212221111111111111111", "positions_angstrom": [[0.012, 8.494, 11.625], [10.189, 10.084, 11.771], [5.897, 5.038, 14.805], [2.2, 7.306, 9.85], [8.864, 7.868, 6.65], [10.074, 2.097, 12.16], [1.661, 5.984, 10.623], [5.533, 2.681, 6.987], [7.373, 4.471, 6.347], [2.384, 2.802, 9.203], [3.123, 7.202, 18.453], [9.243, 3.985, 10.593], [4.823, 5.55, 11.923], [10.433, 10.126, 8.878], [4.316, 9.5, 10.354], [8.799, 1.169, 10.107], [9.413, 7.917, 10.519], [3.282, 1.639, 9.983], [8.069, 7.527, 9.714], [9.747, 3.645, 5.698], [7.304, 3.575, 8.791], [9.928, 2.061, 6.078], [5.801, 5.137, 13.117], [1.588, 8.41, 10.991], [4.35, 5.27, 9.107], [6.373, 3.944, 7.497], [4.739, 7.224, 11.822], [0.784, 9.171, 7.866], [3.167, 4.187, 8.988], [1.936, 5.468, 12.172], [0.772, 4.32, 12.275], [6.188, 0.344, 5.968], [8.029, 0.079, 7.814], [1.421, 7.861, 8.551], [0.061, 3.326, 11.237], [2.064, 2.247, 7.739], [4.922, 0.519, 8.321], [6.192, 0.661, 12.352], [10.311, 8.581, 6.729], [8.949, 4.845, 6.48], [3.718, 6.763, 9.186], [1.934, 6.378, 13.445], [5.435, 1.518, 13.438], [8.48, 4.56, 9.312], [4.532, 0.592, 9.877], [1.906, 10.106, 7.182], [2.13, 1.106, 6.606], [9.191, 0.825, 11.651], [5.07, 1.144, 6.821], [5.334, 5.141, 7.838], [5.415, 8.584, 11.196], [6.75, 8.244, 10.336], [5.742, 1.097, 10.828], [7.846, 5.934, 9.878], [7.746, 10.481, 6.208], [3.649, 1.097, 6.022], [9.071, 6.394, 5.975], [5.277, 5.059, 10.439], [5.803, 9.539, 12.457], [9.815, 1.931, 7.707], [0.899, 1.515, 5.607], [7.818, 0.719, 12.466], [9.45, 4.824, 8.037], [9.256, 0.728, 8.646], [8.181, 7.773, 8.135], [7.981, 8.925, 5.768], [3.41, 4.792, 12.108], [7.075, 6.088, 15.227], [8.751, 1.072, 5.491], [1.689, 7.196, 17.648], [6.684, 3.666, 15.247], [1.036, 2.928, 10.04], [2.851, 0.931, 18.596], [7.07, 9.218, 24.08], [7.19, 9.69, 20.189], [8.82, 6.634, 22.981], [5.317, 1.382, 22.979], [3.569, 0.331, 20.305], [5.317, 6.631, 22.982], [9.318, 6.744, 16.507], [6.809, 5.724, 19.782], [4.504, 5.399, 15.474], [8.331, 4.801, 16.256], [5.131, 6.518, 20.901], [1.816, 0.012, 24.45], [10.242, 3.676, 19.662], [0.072, 5.225, 22.502], [1.904, 6.494, 20.934], [0.069, 9.22, 24.081], [1.817, 6.632, 22.986], [0.065, 10.474, 22.497], [1.74, 1.34, 20.876], [9.027, 1.194, 20.916], [3.566, 10.469, 22.495], [0.069, 3.968, 24.083], [7.069, 2.495, 22.691], [1.816, 2.818, 24.506], [7.403, 0.673, 18.944], [8.94, 7.566, 18.279], [4.911, 9.288, 20.176], [8.911, 6.281, 20.707], [8.82, 8.069, 24.508], [10.461, 0.897, 18.695], [5.317, 0.01, 24.451], [8.406, 2.493, 19.418], [0.069, 7.75, 22.691], [7.126, 3.749, 20.153], [8.586, 2.78, 17.415], [8.816, 0.011, 24.455], [5.375, 1.571, 15.488], [8.819, 1.382, 22.98], [3.569, 9.218, 24.079], [8.796, 0.66, 16.865], [1.818, 8.072, 24.509], [7.039, 0.616, 15.936], [7.054, 7.877, 19.247], [7.07, 10.468, 22.495], [3.567, 7.744, 22.693], [1.446, 8.564, 16.83], [3.814, 0.264, 15.571], [4.553, 2.749, 16.75], [1.397, 2.503, 18.94], [0.068, 2.502, 22.688], [0.166, 10.323, 20.398], [8.696, 9.242, 17.355], [7.069, 7.745, 22.692], [8.815, 5.26, 24.452], [3.494, 7.692, 20.312], [4.992, 1.652, 20.839], [9.151, 9.062, 20.125], [5.318, 2.818, 24.505], [3.564, 5.217, 22.499], [0.182, 5.514, 20.347], [1.727, 2.817, 17.104], [7.066, 5.219, 22.497], [3.567, 2.495, 22.692], [5.316, 5.26, 24.455], [3.567, 3.967, 24.082], [8.82, 2.819, 24.508], [1.815, 1.384, 22.977], [0.427, 6.901, 18.767], [5.318, 8.069, 24.506], [7.068, 3.966, 24.08], [1.818, 5.261, 24.462], [5.181, 4.97, 18.86], [2.077, 9.246, 20.344], [2.6, 3.983, 19.549], [1.081, 2.792, 14.526], [10.431, 0.637, 15.815], [3.563, 4.516, 17.248], [1.944, 0.286, 16.685], [7.965, 5.631, 18.179], [1.742, 5.944, 16.64], [10.281, 7.806, 13.034], [2.988, 9.0, 13.523], [9.76, 4.748, 14.941], [0.344, 6.654, 14.977], [4.42, 3.885, 20.609], [5.887, 8.377, 16.406], [8.423, 5.732, 12.692]]}, "structure_after_r2SCAN": {"cell_angstrom": [10.5, 10.5, 30.0], "elements": "Si O Si Si Si O O O O Si O O Si O O O O O Si O O Si O O Si Si O Si O Si O O O O Si O O Si O Si O O O Si Si O Si Si Si O Si O O O Si O O O O O O O O Si O O O O O Si O O O Hf Hf Hf Hf Hf Hf O Hf O Hf O O O O O Hf Hf O O O O Hf O O O Hf O O O O O Hf O O O O Hf Hf Hf Hf O O O O O O O O Hf O Hf O O O Hf O O O O Hf O O O O Hf O Hf O O Hf O O O O Rb O Eu Eu O O O Rb O Eu Eu Rb Rb", "tags": "1111011000111011111000110010011000100100011110010011110001100100001101111212212111112121222112222111121212112122121122111121122111221122222212221111111111111111", "positions_angstrom": [[0.046, 8.534, 11.608], [10.242, 10.128, 11.737], [5.917, 5.021, 14.788], [2.21, 7.313, 9.849], [8.864, 7.868, 6.65], [10.067, 2.131, 12.178], [1.674, 6.005, 10.645], [5.533, 2.681, 6.987], [7.373, 4.471, 6.347], [2.384, 2.802, 9.203], [3.156, 7.317, 18.564], [9.273, 4.009, 10.593], [4.856, 5.562, 11.927], [10.433, 10.126, 8.878], [4.34, 9.508, 10.354], [8.813, 1.19, 10.103], [9.447, 7.939, 10.504], [3.286, 1.638, 9.978], [8.093, 7.539, 9.721], [9.747, 3.645, 5.698], [7.304, 3.575, 8.791], [9.928, 2.061, 6.078], [5.868, 5.16, 13.097], [1.62, 8.437, 10.976], [4.35, 5.27, 9.107], [6.373, 3.944, 7.497], [4.769, 7.235, 11.802], [0.784, 9.171, 7.866], [3.167, 4.187, 8.988], [1.959, 5.503, 12.201], [0.803, 4.341, 12.292], [6.188, 0.344, 5.968], [8.029, 0.079, 7.814], [1.421, 7.861, 8.551], [0.082, 3.35, 11.256], [2.064, 2.247, 7.739], [4.922, 0.519, 8.321], [6.213, 0.679, 12.37], [10.311, 8.581, 6.729], [8.949, 4.845, 6.48], [3.718, 6.763, 9.186], [1.948, 6.429, 13.461], [5.519, 1.551, 13.481], [8.482, 4.567, 9.322], [4.544, 0.6, 9.883], [1.906, 10.106, 7.182], [2.13, 1.106, 6.606], [9.215, 0.846, 11.648], [5.07, 1.144, 6.821], [5.334, 5.141, 7.838], [5.443, 8.603, 11.2], [6.787, 8.273, 10.351], [5.737, 1.115, 10.85], [7.86, 5.946, 9.889], [7.746, 10.481, 6.208], [3.649, 1.097, 6.022], [9.071, 6.394, 5.975], [5.277, 5.056, 10.437], [5.808, 9.559, 12.469], [9.815, 1.931, 7.707], [0.899, 1.515, 5.607], [7.84, 0.693, 12.445], [9.45, 4.824, 8.037], [9.256, 0.728, 8.646], [8.181, 7.773, 8.135], [7.981, 8.925, 5.768], [3.434, 4.828, 12.138], [7.039, 6.099, 15.292], [8.751, 1.072, 5.491], [1.743, 7.279, 17.738], [6.72, 3.661, 15.233], [1.05, 2.926, 10.061], [2.897, 1.019, 18.718], [7.126, 9.316, 24.167], [7.26, 9.812, 20.293], [8.876, 6.732, 23.068], [5.374, 1.481, 23.065], [3.624, 0.412, 20.418], [5.374, 6.73, 23.069], [9.253, 6.878, 16.579], [6.871, 5.85, 19.871], [4.476, 5.298, 15.385], [8.339, 4.92, 16.361], [5.184, 6.616, 20.993], [1.873, 0.111, 24.536], [10.309, 3.78, 19.768], [0.129, 5.324, 22.589], [1.951, 6.594, 21.026], [0.125, 9.319, 24.168], [1.874, 6.731, 23.072], [0.122, 10.573, 22.584], [1.783, 1.442, 20.97], [9.086, 1.317, 21.014], [3.623, 10.568, 22.581], [0.125, 4.067, 24.17], [7.126, 2.594, 22.778], [1.872, 2.917, 24.593], [7.484, 0.787, 19.055], [8.996, 7.672, 18.39], [4.944, 9.377, 20.26], [8.983, 6.394, 20.794], [8.876, 8.168, 24.595], [10.475, 1.038, 18.809], [5.374, 0.109, 24.538], [8.475, 2.619, 19.511], [0.126, 7.849, 22.778], [7.188, 3.871, 20.227], [8.628, 2.914, 17.511], [8.873, 0.11, 24.542], [5.533, 1.671, 15.548], [8.876, 1.481, 23.067], [3.625, 9.317, 24.166], [8.906, 0.772, 16.994], [1.875, 8.171, 24.596], [7.171, 0.708, 16.02], [7.129, 7.996, 19.349], [7.127, 10.567, 22.582], [3.624, 7.843, 22.78], [1.488, 8.619, 16.867], [3.996, 0.314, 15.593], [4.685, 2.734, 16.889], [1.455, 2.59, 19.052], [0.124, 2.601, 22.775], [0.211, 10.448, 20.508], [8.804, 9.366, 17.495], [7.126, 7.844, 22.778], [8.872, 5.359, 24.539], [3.542, 7.794, 20.417], [5.063, 1.706, 20.952], [9.205, 9.192, 20.24], [5.375, 2.917, 24.592], [3.621, 5.316, 22.586], [0.239, 5.611, 20.455], [1.8, 2.887, 17.21], [7.122, 5.318, 22.584], [3.624, 2.594, 22.778], [5.373, 5.358, 24.542], [3.624, 4.066, 24.169], [8.876, 2.918, 24.595], [1.872, 1.483, 23.064], [0.469, 6.987, 18.838], [5.375, 8.168, 24.592], [7.125, 4.065, 24.167], [1.875, 5.36, 24.548], [5.264, 5.114, 18.917], [2.133, 9.353, 20.462], [2.653, 4.061, 19.643], [1.031, 2.938, 14.644], [10.501, 0.744, 15.905], [3.635, 4.549, 17.321], [2.1, 0.405, 16.734], [8.03, 5.736, 18.284], [1.788, 6.02, 16.731], [10.304, 7.873, 13.025], [3.055, 9.077, 13.554], [9.757, 4.876, 15.046], [0.376, 6.823, 15.073], [4.519, 3.99, 20.724], [6.062, 8.531, 16.431], [8.484, 5.782, 12.746]]}, "run_times": ["melt and quench of 2 cells with the learned potential PET-MAD, 64 runs (160 atoms): 1,997 to 6,272 s each on 4 vCPUs (AMD EPYC, Intel Xeon).", "r²SCAN relaxation in VASP, 124 runs (160 atoms): 859 to 5,820 s each on 16 vCPUs (AMD EPYC, Intel Xeon).", "HSE06 single point in VASP, 4 runs (160 atoms): 1,174 to 1,704 s each on 16 vCPUs (AMD EPYC).", "r²SCAN relaxation in VASP, with no result as it passed its time limit: 24,004 s on 16 vCPUs (AMD EPYC)."]}